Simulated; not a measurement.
{"material": "amorphous As₂₀Ge₂₀Se₃₃Te₂₇", "family": "selector and phase-change alloys", "design": {"base": "Se", "second": "Ge", "second_percent": 20, "third": "Te", "third_percent": 27, "fourth": "As", "fourth_percent": 20}, "nominal_atomic_percent": {"As": 20.0, "Ge": 20.0, "Se": 33.0, "Te": 27.0}, "method": "One cell of this glass, which learned potentials quenched from the melt and DFT then relaxed. One cell's values scatter about the glass's. The melts were cooled under a load, which was chosen to bring six trial glasses near their measured densities. So fast a quench leaves more disorder than a real glass has, and the composition may really crystallise or unmix. VASP then calculated the cells in r²SCAN+rVV10 at one k-point, without spin. A cell counts as relaxed if no force is over 0.15 eV/Å. A learned potential proposes how the ions follow a strain or a field, and directions in which it slides are pinned. That can leave one cell's modulus a fifth too high. The moduli are Voigt's averages, an upper bound. Neighbours are counted within 0.4 Å of the sum of their covalent radii but not across four-membered rings, and their means are over the atoms. The mean bond length averages each kind of bond's median. The formation energy is from the elements' crystals and molecules, whose runs had their own cutoff and k-meshes, with no correction. The electrons' responses are plain r²SCAN's. The spectrum is of independent electrons on a finer mesh, with the empty bands raised by HSE06's shift. Tauc's line is fitted where α is 100,000 to 400,000 per cm. The index is at 1550 nm, from that spectrum alone. The index leaves out the defects' absorption, below the Tauc gap or under 0.25 eV in r²SCAN. A nearly gapless cell's index can be a fifth from the others'.", "check_against_measurements": {"summary": "Against measurements on chalcogenide films and glasses, this method's mean error, and its root-mean-square error in a change, were: density 3% low and 4% (32 cases, and 1 with no value); Young's modulus 14% low and 20% (32 cases); index 7% high and 11% (18 cases); dielectric constant κ 4% high and 24% (8 cases, and 2 with no value); Tauc gap 22% low and 29% (27 cases). Over amorphous materials of all sorts, they were 1% high and 2% for 50 bond lengths, and 1% high and 13% for 53 coordination numbers. Between like materials the Tauc gap did no better than predicting no change. There were too few cases to judge dielectric constant κ. No formation energy or thermal conductivity was compared.", "properties": {"density": {"bar": "met", "least_change_taken_as_resolved": "10%"}, "Young's modulus": {"bar": "missed, with an error in a change of 20%, against a bar of 13% and 44% for predicting no change", "least_change_taken_as_resolved": "22%"}, "refractive index": {"bar": "missed, with an error in a change of 11%, against a bar of 3.5% and 22% for predicting no change", "least_change_taken_as_resolved": "13%"}, "mean bond length": {"bar": "missed, with an error in a change of 2.7% among films, against a bar of 2% and 22% for predicting no change", "least_change_taken_as_resolved": "4%"}, "mean coordination number": {"bar": "missed, with an error in a change of 13% (15% among films), against a bar of 10% and 69% for predicting no change", "least_change_taken_as_resolved": "17%"}}, "failed": {"Tauc gap, between like materials": "an error in a change of 29%, against a bar of 9% and 24% for predicting no change"}}, "atoms_in_the_cell": {"As": 20, "Ge": 20, "Se": 33, "Te": 27}, "density_g_per_cm3": 4.755, "youngs_modulus_gpa": 19.887, "mean_coordination": 2.64, "mean_bond_length_angstrom": 2.506, "formation_energy_ev_per_atom": -0.047, "static_dielectric_constant": 14.167, "refractive_index": 3.215, "tauc_gap_ev": 1.056, "bulk_modulus_gpa": 14.674, "shear_modulus_gpa": 7.804, "electronic_dielectric_constant": 9.188, "hse06_gap_between_levels_at_gamma_ev": 1.04, "failures": [], "structure_from_the_learned_potential": {"cubic_cell_side_angstrom": 14.681, "positions_angstrom": {"As": [[11.059, 8.242, 9.672], [8.673, 8.48, 10.363], [13.206, 12.934, 6.605], [0.861, 12.679, 7.042], [1.104, 4.043, 5.139], [7.441, 2.92, 7.066], [3.443, 13.678, 13.247], [4.268, 8.627, 2.706], [8.096, 0.897, 4.156], [5.606, 12.487, 13.481], [10.02, 6.611, 0.928], [4.966, 10.023, 0.794], [1.594, 1.364, 1.301], [2.649, 7.241, 7.372], [12.601, 5.126, 8.339], [10.915, 8.261, 13.865], [5.984, 5.774, 10.323], [9.403, 1.766, 6.118], [4.054, 2.355, 10.904], [0.136, 10.805, 9.914]], "Ge": [[12.171, 3.348, 10.108], [9.03, 10.642, 11.535], [4.439, 3.891, 12.791], [6.854, 1.517, 14.024], [7.902, 11.417, 5.634], [6.297, 13.41, 11.274], [0.139, 1.819, 7.704], [6.2, 14.655, 5.451], [0.218, 13.088, 3.187], [14.408, 3.445, 13.153], [12.615, 12.186, 3.167], [9.436, 13.549, 4.267], [5.983, 8.426, 5.921], [2.664, 13.817, 0.895], [12.356, 3.815, 6.202], [12.245, 9.149, 2.676], [12.422, 11.338, 9.632], [4.804, 5.013, 5.164], [2.56, 11.455, 12.692], [13.594, 6.395, 0.662]], "Se": [[11.765, 4.995, 1.153], [7.975, 9.366, 6.822], [8.528, 11.557, 3.335], [6.45, 8.696, 3.611], [11.362, 9.975, 8.026], [12.963, 1.483, 6.296], [0.807, 12.34, 1.038], [14.254, 7.839, 2.436], [0.647, 4.79, 0.292], [13.212, 7.661, 13.404], [5.718, 12.317, 5.794], [12.288, 4.213, 12.365], [4.1, 7.235, 10.894], [1.856, 0.273, 7.473], [1.61, 12.057, 4.847], [12.158, 10.978, 1.147], [10.237, 3.791, 5.092], [0.332, 0.794, 3.254], [9.569, 12.811, 6.544], [4.064, 2.998, 6.003], [4.679, 3.961, 9.299], [13.635, 5.054, 4.621], [6.055, 6.206, 6.825], [14.158, 1.88, 10.045], [10.223, 7.95, 2.905], [12.492, 13.555, 8.792], [0.986, 4.05, 7.542], [8.215, 12.459, 10.209], [11.394, 10.969, 11.802], [6.531, 4.918, 12.496], [10.353, 1.797, 10.219], [12.411, 10.388, 4.705], [11.42, 14.229, 3.255]], "Te": [[10.403, 6.428, 7.879], [2.725, 5.972, 12.652], [2.716, 9.42, 14.315], [4.138, 0.87, 4.153], [9.217, 2.457, 14.569], [2.439, 6.394, 4.839], [6.729, 8.438, 14.279], [6.234, 5.008, 3.01], [10.048, 14.576, 13.832], [6.436, 0.657, 7.937], [8.619, 3.836, 9.149], [4.66, 2.577, 0.301], [6.733, 1.356, 11.361], [4.227, 12.961, 2.763], [0.018, 8.185, 10.046], [14.677, 11.637, 12.36], [6.855, 13.916, 0.581], [0.193, 8.207, 7.301], [11.903, 0.263, 11.9], [3.885, 10.638, 10.613], [8.447, 10.594, 14.094], [1.253, 3.994, 11.035], [9.44, 6.795, 12.197], [14.504, 0.981, 14.017], [4.31, 6.183, 1.493], [3.74, 9.523, 6.667], [4.286, 13.172, 9.607]]}}, "structure_relaxed_by_dft": {"cubic_cell_side_angstrom": 14.649, "positions_angstrom": {"As": [[10.965, 8.233, 9.565], [8.56, 8.413, 10.278], [13.289, 13.003, 6.674], [0.99, 12.854, 7.165], [0.943, 4.071, 5.19], [7.317, 2.971, 7.118], [3.504, 13.705, 13.15], [4.282, 8.593, 2.684], [8.136, 0.927, 4.146], [5.659, 12.449, 13.364], [9.965, 6.722, 0.878], [4.941, 9.989, 0.743], [1.66, 1.349, 1.198], [2.62, 7.223, 7.305], [12.409, 5.096, 8.413], [10.955, 8.237, 13.689], [5.92, 5.635, 10.347], [9.297, 1.795, 6.203], [4.044, 2.199, 10.843], [0.121, 10.746, 9.859]], "Ge": [[11.891, 3.223, 10.18], [8.958, 10.568, 11.442], [4.334, 3.699, 12.815], [6.902, 1.464, 13.836], [7.958, 11.386, 5.617], [6.167, 13.236, 11.08], [0.089, 1.941, 7.784], [6.205, 14.618, 5.371], [0.364, 13.159, 3.264], [14.289, 3.33, 13.188], [12.754, 12.205, 3.201], [9.485, 13.545, 4.271], [5.985, 8.395, 5.919], [2.801, 13.8, 0.865], [12.265, 3.845, 6.245], [12.296, 9.182, 2.654], [12.378, 11.328, 9.58], [4.729, 4.912, 5.194], [2.568, 11.463, 12.612], [13.528, 6.299, 0.649]], "Se": [[11.615, 5.036, 1.196], [7.992, 9.324, 6.805], [8.652, 11.528, 3.328], [6.463, 8.64, 3.592], [11.384, 9.959, 7.921], [12.954, 1.53, 6.291], [1.036, 12.239, 1.199], [14.252, 7.795, 2.355], [0.557, 4.594, 0.423], [13.25, 7.541, 13.316], [5.756, 12.262, 5.65], [12.137, 4.058, 12.464], [4.027, 7.115, 11.04], [1.912, 0.538, 7.488], [1.767, 12.256, 4.973], [12.227, 11.046, 1.164], [10.143, 3.801, 5.138], [0.368, 0.897, 3.173], [9.588, 12.819, 6.553], [3.879, 2.935, 6.033], [4.542, 3.905, 9.294], [13.486, 5.182, 4.676], [6.008, 6.176, 6.827], [13.962, 1.817, 10.082], [10.224, 8.068, 2.848], [12.406, 13.569, 8.818], [0.87, 4.198, 7.61], [8.216, 12.426, 10.133], [11.323, 10.869, 11.729], [6.398, 4.83, 12.536], [10.104, 1.588, 10.6], [12.6, 10.357, 4.701], [11.535, 14.242, 3.391]], "Te": [[10.369, 6.49, 7.703], [2.638, 5.813, 12.742], [2.665, 9.429, 14.251], [4.13, 0.872, 4.111], [8.92, 3.096, 14.08], [2.409, 6.322, 4.773], [6.657, 8.344, 14.228], [6.21, 4.932, 3.041], [10.624, 1.12, 0.12], [6.357, 0.622, 7.857], [8.454, 3.778, 9.262], [4.646, 2.271, 0.314], [6.605, 1.269, 11.183], [4.681, 13.159, 2.458], [14.568, 8.116, 9.994], [14.629, 11.556, 12.319], [7.734, 13.754, 14.425], [0.143, 8.132, 7.274], [11.53, 0.164, 12.282], [3.777, 10.516, 10.512], [8.495, 10.383, 14.033], [1.096, 3.904, 11.066], [9.452, 6.718, 12.071], [14.603, 0.816, 13.852], [4.35, 6.134, 1.49], [3.726, 9.489, 6.6], [4.183, 12.988, 9.41]]}}, "run_times": ["melt and quench on a learned NEP in LAMMPS, and an anneal on PET-MAD-S 1.6, 6 runs (100 atoms): 1,058 to 1,164 s each on 4 vCPUs (AMD EPYC).", "r²SCAN+rVV10 relaxation in VASP, 6 runs (100 atoms): 504 to 1,632 s each on 16 vCPUs (AMD EPYC).", "r²SCAN response to a field in VASP, 4 runs (100 atoms): 1,616 to 2,787 s each on 16 vCPUs (AMD EPYC, Intel Xeon).", "r²SCAN+rVV10 force constants in VASP, 4 runs (100 atoms): 326 to 612 s each on 16 vCPUs (AMD EPYC, Intel Xeon).", "r²SCAN+rVV10 elastic constants in VASP, 6 runs (100 atoms): 665 to 1,403 s each on 16 vCPUs (AMD EPYC, Intel Xeon).", "HSE06 levels in VASP, 4 runs (100 atoms): 152 to 238 s each on 16 vCPUs (AMD EPYC).", "r²SCAN optical spectrum in VASP, 4 runs (100 atoms): 357 to 653 s each on 16 vCPUs (AMD EPYC, Intel Xeon)."]}